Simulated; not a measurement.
{"formula": "Y3Ag3ZrSe8", "space_group": "R-3m", "property": "band gap under pressure", "method": {"name": "r²SCAN+rVV10, from cells of slightly less and more volume with the shape and atoms relaxed, at 0 K", "program": "dft", "known_error": "In our tests of r²SCAN on nine mostly stiff crystals without moments, the gap's dE/d ln V was on average 1.0 eV from the measured one and its dE/dP 7 meV per GPa, though a soft crystal's error per GPa can be many times that."}, "notes": ["The remaining notes are on the crystal's structure and ground state.", "r²SCAN+rVV10 puts Cu's and Ag's filled d levels too high, so such a compound's gap is typically 0.6 to 1.1 eV too narrow, and can close."], "values": {"gap_slope_with_pressure_meV_per_GPa": -40.4, "gap_slope_with_log_volume_eV": 2.26, "least_direct_gap_slope_with_log_volume_eV": 2.23, "hydrostatic_bulk_modulus_GPa": 56.1}, "structure": {"cell": {"a": 8.147, "c": 19.475}, "sites": [["Ag", "9d", 0.5, 0, 0.5], ["Y", "9e", 0.5, 0, 0], ["Zr", "3a", 0, 0, 0], ["Se", "6c", 0, 0, 0.2505], ["Se", "18h", 0.1597, 0.8403, 0.0792]], "relaxed_in": "r²SCAN+rVV10", "starting_structure": "a calculated one from the Alexandria database"}, "ground_state": {"method": "r²SCAN+rVV10", "program": "dft", "energy_above_hull_meV_per_atom": 49, "band_gap_eV": 1.34, "magnetic_order": "none"}, "notes_on_the_results": {"notes": ["With 2% less and more volume (steps of 0.02 in ln V), and the shape and atoms relaxed, the pressure changes by +1.18 and −1.06 GPa, which is a bulk modulus of 56.1 GPa. Each 1% of volume changes a by 0.23% and c by 0.55%.", "The r²SCAN+rVV10 gap changes by −45 meV when squeezed and by +46 meV when stretched, so dE/d ln V is 2.26 eV and dE/dP is −40.4 meV per GPa.", "The least direct gap changes by −44 meV when squeezed and by +45 meV when stretched, so its dE/d ln V is 2.23 eV and its dE/dP is −39.7 meV per GPa."]}, "run_times": {"this_property": ["r²SCAN+rVV10 relaxation in a fixed cell, 5 runs (15 atoms, 5×5×5 k-mesh): from 11 s (2 steps) to 27 s (4 steps) on 16 vCPUs (AMD EPYC), summing to 85 s.", "r²SCAN+rVV10 single point with band energies, 3 runs (15 atoms, 3×3×3 k-mesh, bands at 15 k-points): 14 to 16 s each on 4 vCPUs (AMD EPYC), summing to 45 s.", "Together these used 26 vCPU-minutes."]}}